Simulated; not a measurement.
{"formula": "CrRh6In5", "space_group": "Cmmm", "property": "relaxed structure and formation energy", "method": {"name": "r²SCAN", "program": "dft", "known_error": "On magnetic metals in our tests, it missed measured formation enthalpies by 0.08 eV per atom and volumes by 2% on average. Its competing phases and elements may have used any of our builds. Put on one zero, their energies agreed within 0.13 meV per atom in nine of ten, but about one magnetic run in fifty ended in another state."}, "notes": ["A learned potential took the relaxation's first steps, and DFT finished it. No distortion of lower symmetry was looked for, except any that an order of spins or orbitals brings, so the crystal may be unstable against one.", "The hull is built from a list of measured and predicted phases of these elements, in the same method. Most of those were relaxed by a learned potential and then loosely by DFT, which in a few left the potential's cell as it was.", "In our tests the cohesive energies of 22 transition metals missed by 0.4 eV per atom on average, and a compound carries its elements' errors in proportion.", "The states at the Fermi level are averaged over about 0.1 eV.", "A label such as Rh1 counts that element's sites, in the structure's order.", "Our list of phases has no other structure of this formula, so none was compared.", "r²SCAN puts the magnetic metals Cr, Fe and Co too low in energy beside many of their compounds, so one that has been made can seem unstable, most of all where that element is among its competing phases. In our tests, the formation energies of CoSb, Co₂P, Zr₂Co, HfCo₂, FeGe, FeSi and Cr₃Si lay about 0.1 to 0.2 eV per atom above measured ones, but those of Pt's alloys with Cr or Fe (CrPt₃, FePt, FePt₃ and Fe₃Pt) lay about as far below.", "r²SCAN can give a metal moments that are too large, or that the real one lacks, and can choose the wrong order."], "structure": {"cell": {"a": 4.499, "b": 13.515, "c": 6.341}, "sites": [["Cr", "2a", 0, 0, 0], ["Rh", "4l", 0, 0.5, 0.248], ["Rh", "8n", 0, 0.1664, 0.2482], ["In", "2d", 0, 0, 0.5], ["In", "4i", 0, 0.3373, 0], ["In", "4j", 0, 0.3336, 0.5]], "relaxed_in": "r²SCAN", "before_relaxation": {"source": "a calculated one from the Alexandria database", "space_group": "Cmmm", "cell": {"a": 4.538, "b": 13.612, "c": 6.41}, "sites": [["Cr", "2a", 0, 0, 0], ["Rh", "4l", 0, 0.5, 0.2473], ["Rh", "8n", 0, 0.1656, 0.2475], ["In", "2d", 0, 0, 0.5], ["In", "4i", 0, 0.3372, 0], ["In", "4j", 0, 0.3335, 0.5]]}}, "values": {"formation_energy_eV_per_atom": -0.46, "energy_above_hull_meV_per_atom": 0, "cohesive_energy_eV_per_atom": 4.47, "band_gap_eV": 0.0, "states_at_fermi_level_per_eV_per_atom": 0.39, "unenhanced_sommerfeld_coefficient_mJ_per_K2_per_mol_of_atoms": 0.92, "density_g_per_cm3": 10.71, "volume_Å3_per_atom": 16.07, "magnetic_order": "antiferromagnetic", "kind_of_order_is_decided_in_this_method": true, "net_moment_μB_per_formula_unit": 0.0, "dimensions_of_bonding": 3, "is_polar": false, "nearest_neighbours_Å": {"Rh–In": 2.7, "Cr–Rh": 2.74}, "neighbours": {"Cr": "8 Rh at 2.74 Å and 6 In (4 at 3.15 and 2 at 3.17 Å)", "Rh1": "6 In (2 at 2.70 and 4 at 2.76 Å), 2 Cr at 2.74 Å and 6 Rh (1 at 3.14, 4 at 3.18 and 1 at 3.20 Å)", "Rh2": "1 Cr at 2.74 Å, 7 In at 2.75 to 2.79 Å and 6 Rh (1 at 3.15, 2 at 3.18 and 3 at 3.19 Å)", "In1": "8 Rh at 2.76 Å, 2 Cr at 3.17 Å and 4 In at 3.18 Å", "In2": "8 Rh (2 at 2.70, 4 at 2.75 and 2 at 2.79 Å), 2 Cr at 3.15 Å and 4 In (2 at 3.17 and 2 at 3.26 Å)", "In3": "8 Rh (6 at 2.76 and 2 at 2.77 Å) and 6 In (2 at 3.17, 2 at 3.18 and 2 at 3.19 Å)"}, "lowest_mixture_of_other_formulas": [{"formula": "RhIn", "space_group": "Pm-3m", "share_of_atoms": 0.833, "formation_energy_eV_per_atom": -0.515, "structure_is_from": "the Materials Project"}, {"formula": "CrRh", "space_group": "P4/mmm", "share_of_atoms": 0.167, "formation_energy_eV_per_atom": -0.15, "structure_is_by_analogy": true}], "energy_above_that_mixture_meV_per_atom": -5}, "notes_on_the_results": {"notes": ["The formation energy is relative to antiferromagnetic bcc Cr, fcc Rh and tetragonal In."]}, "run_times": {"relaxation_and_ground_state": ["The learned potential PET-OMat, first guess at the structure, which DFT may not use (12 atoms): 10 s on 4 vCPUs (AMD EPYC).", "r²SCAN single point, 2 runs (12 atoms, spin-polarised): 18 s (48 k-points) and 31 s (216 k-points, light settings) on 4 vCPUs (AMD EPYC).", "r²SCAN single point, 11 runs (spin-polarised): from 10 s (12 atoms, 240 k-points, light settings) to 43 s (24 atoms, 288 k-points) on 16 vCPUs (AMD EPYC), summing to 4.1 min.", "r²SCAN relaxation, 2 runs (spin-polarised): 23 s (12 atoms, 192 k-points, 5 steps) and 25 s (24 atoms, 96 k-points, 4 steps) on 16 vCPUs (AMD EPYC).", "r²SCAN single point with band energies (24 atoms, 288 k-points, bands at 131 k-points, spin-polarised): 1.7 min on 16 vCPUs (AMD EPYC).", "Together these used 1.8 vCPU-hours."]}}